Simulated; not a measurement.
{"formula": "YAu2Zn", "space_group": "R-3m", "property": "relaxed structure and formation energy", "method": {"name": "r²SCAN", "program": "our DFT code", "known_error": "On alloys and other crystals with few anions or none in our tests, it missed measured formation enthalpies by 0.05 eV per atom and volumes by 1.5% on average. Its competing phases and elements may have used any of our builds. Put on one zero, their energies agreed within 0.13 meV per atom in nine of ten, but about one magnetic run in fifty ended in another state."}, "notes": ["A learned potential took the relaxation's first steps, and DFT finished it. No distortion of lower symmetry was looked for, except any that an order of spins or orbitals brings, so the crystal may be unstable against one.", "The values with spin–orbit coupling rest on a further run, with no atom moved. All the others leave it out. In our tests on six compounds, our DFT code and VASP differed by 0.01 eV per atom on average in the coupling's effect on the formation energy.", "The hull is built from a list of measured and predicted phases of these elements, in the same method. Most of those were relaxed by a learned potential and then loosely by DFT, which in a few left the potential's cell as it was.", "In our tests the cohesive energies of 22 transition metals missed by 0.4 eV per atom on average, and a compound carries its elements' errors in proportion.", "The states at the Fermi level are averaged over about 0.1 eV.", "The formation energy is relative to hcp Y (ferromagnetic in r²SCAN, unlike the real metal; the moments lower that metal by about 40 meV per Y atom), fcc Au and hcp Zn."], "values": {"formation_energy_eV_per_atom": -0.681, "energy_above_hull_meV_per_atom": 48, "cohesive_energy_eV_per_atom": 3.79, "band_gap_eV": 0.0, "states_at_fermi_level_per_eV_per_atom": 0.48, "unenhanced_sommerfeld_coefficient_mJ_per_K2_per_mol_of_atoms": 1.12, "density_g_per_cm3": 11.44, "volume_Å3_per_atom": 19.89, "magnetic_order": "none", "formation_energy_with_spin_orbit_eV_per_atom": -0.7, "band_gap_with_spin_orbit_eV": 0.0, "states_at_fermi_level_with_spin_orbit_per_eV_per_atom": 0.46, "dimensions_of_bonding": 3, "is_polar": false, "nearest_neighbours_Å": {"Au–Zn": 2.73, "Y–Au": 3.0}, "neighbours": {"Y": "8 Au at 3.00 Å and 6 Zn at 3.44 Å", "Au": "3 Zn at 2.73 Å, 4 Y at 3.00 Å and 3 Au at 3.04 Å", "Zn": "6 Au at 2.73 Å and 6 Y at 3.44 Å"}, "lowest_mixture_of_other_formulas": [{"formula": "YAu2", "space_group": "I4/mmm", "share_of_atoms": 0.5, "formation_energy_eV_per_atom": -0.919, "structure_is_from": "the Materials Project"}, {"formula": "YAu2Zn3", "space_group": "P6/mmm", "share_of_atoms": 0.5, "formation_energy_eV_per_atom": -0.538, "structure_is_from": "OQMD"}], "energy_above_that_mixture_meV_per_atom": 48}, "structure": {"cell": {"a": 4.541, "c": 13.368}, "sites": [["Y", "3a", 0, 0, 0], ["Au", "6c", 0, 0, 0.2242], ["Zn", "3b", 0, 0, 0.5]], "relaxed_in": "r²SCAN", "before_relaxation": {"source": "a calculated one from the Alexandria database", "space_group": "R-3m", "cell": {"a": 4.638, "c": 13.078}, "sites": [["Y", "3a", 0, 0, 0], ["Au", "6c", 0, 0, 0.2289], ["Zn", "3b", 0, 0, 0.5]]}}, "notes_on_the_results": {"notes": ["Another structure of this formula, one built by analogy with a form of SmAu₂Zn, in space group Fm-3m, lies 25 meV per atom above the crystal.", "No lower state came from starting with parallel or opposed spins."]}, "run_times": {"relaxation_and_ground_state": ["The learned potential PET-MAD, first guess at the structure, which DFT may not use (4 atoms): 8 s on 4 vCPUs (AMD EPYC).", "Our DFT code, r²SCAN single point, 8 runs: from 4 s (4 atoms, 8×8×8 k-mesh, light settings) to 17 s (8 atoms, 216 k-points, spin-polarised, light settings) on 4 vCPUs, summing to 56 s.", "Our DFT code, r²SCAN single point (8 atoms, 256 k-points, spin-polarised, light settings): 12 s on 16 vCPUs (Intel Xeon).", "Our DFT code, r²SCAN relaxation (4 atoms, 448 k-points, 5 steps): 8 s on 4 vCPUs (Intel Xeon).", "Our DFT code, r²SCAN relaxation (4 atoms, 2,700 k-points, 6 steps): 11 s on 16 vCPUs (Intel Xeon).", "Our DFT code, r²SCAN single point with band energies (4 atoms, 675 k-points, bands at 292 k-points): 13 s on 4 vCPUs (Intel Xeon).", "Our DFT code, r²SCAN single point with density of states (4 atoms, 2,000 k-points): 11 s on 4 vCPUs (AMD EPYC).", "Our DFT code, r²SCAN+SOC single point with density of states (4 atoms, 2,000 k-points): 21 s on 16 vCPUs (Intel Xeon).", "Together these used 18 vCPU-minutes."]}}